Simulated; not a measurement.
{"formula": "MnSiN2", "space_group": "Pna2_1", "property": "quasiparticle band gap", "method": {"name": "G₀W₀ from r²SCAN, without phonons or spin–orbit coupling, but for the values that name the coupling", "program": "VASP 6.6.1", "known_error": "In our tests on 16 magnetic insulators of 3d metals, G₀W₀ from r²SCAN missed the measured gap, mostly an optical one, by 0.35 eV on average and by 1.1 at worst, and was usually too narrow."}, "notes": ["Excitations within a partly filled d shell can absorb light far below this gap.", "VASP gives the quasiparticle levels, in the ground state's magnetic order, and our own scripts extrapolate them in k-points and basis and interpolate them between k-points.", "Coordinates of k are in the reciprocal axes of the conventional cell.", "The remaining notes are on the crystal's structure and ground state.", "A real form can lie above another if it is made at high pressure or temperature. DFT can also misrank two forms, as r²SCAN puts rutile above anatase, and hcp Co above bcc.", "r²SCAN can choose the wrong magnetic order, or give one to a crystal that really has none."], "caution": "The crystal's structure or ground state is in some doubt; see the notes after the results.", "values": {"band_gap_eV": 3.81, "gap_type": "indirect", "valence_top_at": "zone-boundary point k = (0, 0.5, 0.5)", "conduction_bottom_at": "near k = (0.3, 0, 0)", "least_direct_gap_eV": 4.07, "least_direct_gap_at": "near k = (0.3, 0.5, 0.5)", "numerical_error_eV": 0.08, "band_gap_with_spin_orbit_eV": 3.81, "band_gap_in_r²SCAN_eV": 2.48, "quasiparticle_weight_at_valence_top": 0.73, "quasiparticle_weight_at_conduction_bottom": 0.73}, "measured": ["Measured: band gap 3.5 eV (powder, diffuse reflectance)."], "structure": {"cell": {"a": 5.234, "b": 6.446, "c": 5.074}, "sites": [["Mn", "4a", 0.077, 0.1252, 0], ["Si", "4a", 0.0692, 0.6249, 0.0028], ["N", "4a", 0.0511, 0.5926, 0.3441], ["N", "4a", 0.1112, 0.1579, 0.413]], "relaxed_in": "r²SCAN", "starting_structure": "a measured one from the Crystallography Open Database"}, "ground_state": {"method": "r²SCAN", "program": "our DFT code", "energy_above_hull_meV_per_atom": 7, "band_gap_eV": 2.48, "magnetic_order": "antiferromagnetic"}, "notes_on_the_results": {"notes": ["By their charge within the atoms' spheres, at the nearest k-points that were calculated, the states at the top are 44% Mn d and 34% N p, and those at the bottom 62% Mn d. In these runs r²SCAN's own gap is 2.48 eV. The electrons' permittivity ε∞, in the RPA on r²SCAN's orbitals, is 5.5 on the finest mesh. The quasiparticles' weights Z are 0.73 at the top and 0.73 at the bottom.", "Convergence: meshes of 4 and 16 k-points, with the screening and the empty bands cut off at 100 eV, put the two edge states 3.99 eV apart. Extrapolating the mesh changes that by 0.00 eV, and extrapolating the basis by −0.18 eV. These steps are numerical, and only their sum is G₀W₀'s gap. The basis's effect was found on a coarse mesh, with cutoffs of up to 340 eV, and carried to these states by a fit on their orbitals. The gap's numerical error is about ±0.08 eV, mostly from the basis.", "With spin–orbit coupling and the spins along c, the gap is 3.81 eV. The shifts are those of like states in self-consistent r²SCAN+U, at the edges' k-points and others near them in energy. That run has a U of 4 eV, starts from the collinear filling of the d orbitals, and tries no other.", "The remaining notes are on the crystal's structure and ground state.", "The crystal lies 7 meV per atom above another structure of this formula, one from our own calculations in space group I-42d."]}, "run_times": {"this_property": ["Our DFT code, r²SCAN single point with band energies (16 atoms, 200 k-points, bands at 2 k-points, spin-polarised): 13 s on 16 vCPUs (AMD EPYC)."]}}